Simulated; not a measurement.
{"formula": "In2GaPuBr6", "space_group": "R3", "property": "magnetic ground state among collinear orders", "method": {"name": "r²SCAN+rVV10", "program": "dft", "known_error": "On compounds of Ce, Yb and the actinides in our tests, it told rightly whether a magnet has a net moment or is an antiferromagnet in 29 of 41, and gave moments to 30 of 43 that have no magnetic order."}, "notes": ["The moments are spins alone, and a site's is that within a sphere whose radius is about 0.4 of its atom's shortest bond.", "The values with spin–orbit coupling rest on a further run, with no atom moved and the spins started along c. All the others leave it out. A small change in an actinide's spin doesn't show that the coupling matters little.", "A partly filled 5f shell has several states in r²SCAN, and a calculation can end in one that is up to 0.1 eV per atom above the lowest, with another gap and another ranking of the magnetic orders.", "The moments on plutonium are the spins alone, without the orbital moment, which opposes the spin and is usually as large or larger. The real moments on plutonium, and their order, may be quite different, or they may vanish. With five 5f electrons plutonium's real moment is about 1 μB at most, and with six it is zero, so a larger spin here doesn't mean a larger real moment.", "r²SCAN puts the filled 5f levels of plutonium too high and the empty ones too low, so the real gap may be much wider than r²SCAN's, as it was by 1.5 to 2 eV in our tests of three dioxides.", "With spin–orbit coupling a gap in r²SCAN+rVV10 is usually too narrow, so it needn't be nearer the real one than the gap without."], "caution": "Some of these results are doubtful; see the notes after them.", "values": {"magnetic_order": "ferromagnetic", "kind_of_order_is_decided_in_this_method": false, "net_moment_μB_per_formula_unit": 5.0, "magnetisation_T": 0.17, "site_moments_μB": {"Pu": 4.8}, "with_spin_orbit": {"sizes_of_spin_moments_μB": {"Pu": 4.63}, "net_spin_moment_μB_per_formula_unit": 4.86}, "without_it_on_the_same_k_points": {"sizes_of_spin_moments_μB": {"Pu": 4.8}, "net_spin_moment_μB_per_formula_unit": 5.0}, "list_of_orders_from_another_structure_or_filling": [{"order": "spins opposed in 2/3 of the Pu–Pu pairs at 7.81 Å", "energy_meV_per_magnetic_atom": -39}, {"order": "spins opposed in 1/3 of the Pu–Pu pairs at 7.81 Å", "energy_meV_per_magnetic_atom": -38}, {"order": "parallel spins", "energy_meV_per_magnetic_atom": 0}, {"order": "spins opposed in all of the Pu–Pu pairs at 7.81 Å", "energy_meV_per_magnetic_atom": 0.4}]}, "structure": {"cell": {"a": 8.164, "c": 18.189}, "sites": [["In", "3a", 0, 0, 0], ["In", "3a", 0, 0, 0.4824], ["Ga", "3a", 0, 0, 0.2263], ["Pu", "3a", 0, 0, 0.7142], ["Br", "9b", -0.003, 0.4028, 0.4575], ["Br", "9b", 0.074, 0.6911, 0.281]], "relaxed_in": "r²SCAN+rVV10", "starting_structure": "a calculated one from the Alexandria database"}, "ground_state": {"method": "r²SCAN+rVV10", "program": "dft", "energy_above_hull_meV_per_atom": 86}, "notes_on_the_results": {"notes": ["By their coarse meshes of k-points, the list's energies can be several meV off.", "The magnetic order is undecided, since the lowest states are too close to rank with confidence. One of them has opposed spins and no net moment, and the values are for another.", "This is the lowest state found from eight collinear starts. The list's distances and energies, per Pu, are from rougher runs with fewer k-points, on the structure to which parallel spins first relaxed. With the two compared states relaxed and with the full k-points, the best other state (spins opposed in 1/3 of the pairs at 7.81 Å) lies 0.1 meV per Pu higher.", "Parallel spins gain 57 meV per Pu by a distortion that changes the crystal's symmetry, to which an opposed order led, and the comparison allows for that. Much of that gain may come from another filling of the f orbitals, and not from the atoms' moves.", "A distortion to a lower symmetry strains the crystal by up to 0.9% and shifts atoms by up to 0.07 Å, which is averaged out in the structure that is given. Before that averaging, Pu has 6 Br (3 at 2.86, 1 at 2.87 and 2 at 2.88 Å).", "The list is from before parallel spins gained 57 meV per Pu, so its differences hold much of that gain, and aren't couplings of the spins."]}}